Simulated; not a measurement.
{"formula": "NiZr4(PO4)6", "space_group": "Pc", "property": "magnetic ground state among collinear orders", "method": {"name": "r²SCAN+U (U = 2.4 eV on Ni)", "program": "dft", "known_error": "On oxides and halides with a U in our tests, it told rightly whether a magnet has a net moment or is an antiferromagnet in 158 of 184, missed measured ordered moments by 0.3 μB on average, and gave an order to 10 of 11 that really have none. Its competing phases and elements may have used any of our builds. Put on one zero, their energies agreed within 0.13 meV per atom in nine of ten, but about one magnetic run in fifty ended in another state."}, "notes": ["The moments are spins alone, and a site's is that within a sphere whose radius is about 0.4 of its atom's shortest bond.", "A label such as O21 counts that element's sites, in the structure's order.", "This is the lowest state found from 11 collinear starts.", "In our tests on oxides of divalent Mn or Ni, the gap in r²SCAN with a U was mostly too narrow, by up to 1.8 eV."], "caution": "Some of these results are doubtful; see the notes after them.", "structure": {"cell": {"a": 8.905, "b": 8.951, "c": 15.255, "beta": 125.29}, "sites": [["Ni", "2a", 0.0122, 0.0452, 0.0106], ["Zr", "2a", 0.0957, 0.305, 0.5601], ["Zr", "2a", 0.3253, 0.2686, 0.2985], ["Zr", "2a", 0.5824, 0.2227, 0.0582], ["Zr", "2a", 0.8135, 0.223, 0.7816], ["P", "2a", 0.2045, 0.3705, 0.8196], ["P", "2a", 0.4153, -0.0005, 0.1683], ["P", "2a", 0.4954, 0.5003, 0.1848], ["P", "2a", 0.7134, 0.1271, 0.5282], ["P", "2a", 0.9248, 0.3353, 0.0361], ["P", "2a", 0.9858, 0.1421, 0.3251], ["O", "2a", 0.011, 0.2578, 0.4066], ["O", "2a", 0.052, 0.3316, 0.8339], ["O", "2a", 0.0918, 0.2501, 0.1298], ["O", "2a", 0.1438, 0.3214, 0.707], ["O", "2a", 0.156, 0.142, 0.3234], ["O", "2a", 0.2267, 0.0853, 0.6025], ["O", "2a", 0.2349, 0.4599, 0.3297], ["O", "2a", 0.3422, 0.3866, 0.6118], ["O", "2a", 0.3788, 0.286, 0.904], ["O", "2a", 0.417, 0.0959, 0.2509], ["O", "2a", 0.4198, 0.0921, 0.0859], ["O", "2a", 0.449, 0.416, 0.2529], ["O", "2a", 0.5137, 0.3959, 0.1131], ["O", "2a", 0.5621, 0.2354, 0.449], ["O", "2a", 0.5716, 0.1122, 0.7248], ["O", "2a", 0.6465, 0.0335, 0.0062], ["O", "2a", 0.6775, 0.4153, 0.7562], ["O", "2a", 0.7689, 0.3486, 0.0483], ["O", "2a", 0.782, 0.1757, 0.642], ["O", "2a", 0.8102, 0.1696, 0.2147], ["O", "2a", 0.8785, 0.135, 0.5187], ["O", "2a", 0.869, 0.2299, 0.9397], ["O", "2a", 0.9745, 0.5103, 0.5181], ["O", "2a", 0.9671, 0.0145, 0.8652]], "relaxed_in": "r²SCAN+U (U = 2.4 eV on Ni)", "starting_structure": "a calculated one from the Materials Project"}, "values": {"magnetic_order": "ferromagnetic", "kind_of_order_is_decided_in_this_method": false, "net_moment_μB_per_formula_unit": 2.0, "magnetisation_T": 0.047, "site_moments_μB": {"Ni": 1.69, "O21": 0.03, "O24": 0.04}}, "ground_state": {"method": "r²SCAN+U", "program": "dft", "energy_above_hull_meV_per_atom": 7}, "notes_on_the_results": {"notes": ["The crystal's relaxation moved far from the starting structure.", "The magnetic order is undecided, since the lowest states are too close to rank with confidence. One of them has opposed spins and no net moment, and the values are for another. The spins lie 7.7 Å or more apart and hardly couple, so they would be paramagnetic at all but the lowest temperatures."]}}